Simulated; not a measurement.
{"formula": "K2ZrSi3O9", "space_group": "P6_3/m", "property": "point defect", "of": {"defect": "V on Zr's site"}, "method": {"name": "HSE06 supercell at one k-point, with the atoms held where r²SCAN left them after a search in PBEsol, and corrected for its size", "program": "VASP 6.6.1, with our DFT code for the band gap and the permittivities, and pydefect 0.10.1 for the correction", "known_error": "Twelve levels of V to Ni in five semiconductors, none an oxide or halide, lay 0.2 eV too near the valence band on average and up to 0.75."}, "notes": ["Charges from +1 to −3 were calculated, in a supercell of 90 atoms whose images lie 10.2 Å apart. There, at one mean-value k-point, away from Γ, VASP relaxed 23 defect structures with PBEsol, and then, with r²SCAN, the best at each charge that the defect held. A relaxation stops, often at its first step in the second functional, once it is predicted to gain under 4 meV more in the first or 8 meV in the second, and that gain is counted. One that runs out of steps may have up to 50 meV left. The size correction (after Kumagai and Oba) uses a static permittivity of 8.8 to 9.4 by axis.", "VASP then ran HSE06 on four of the defect's structures and on the perfect cell, with the atoms held. Those are the states that were stable in r²SCAN or might become so, with any other spin that lay lowest in PBEsol but that neither of the two could hold, and the hybrid hasn't tested any other charge. The valence-band top is the perfect cell's highest level, moved by r²SCAN's step from its k-point to the true top, and the gap of 6.7 eV is HSE06's by our DFT code.", "Where V has a partly filled d or f shell, its levels are less sure, since its structures and spins come from semilocal functionals, and a hybrid too can misplace such a shell.", "Only the nearest neighbours are listed, so longer bonds may be left out.", "The remaining notes are on the crystal's structure and ground state.", "The gap in r²SCAN is typically 20 to 30% too narrow, by our tests."], "caution": "Some of these results are doubtful; see the notes after them.", "values": {"host_band_gap_eV": 6.68, "stable_charges": [1, 0, -1, -2], "transition_levels": [{"charges": "+1/0", "above_valence_band_eV": 1.77, "below_conduction_band_eV": 4.91}, {"charges": "0/-1", "above_valence_band_eV": 3.43, "below_conduction_band_eV": 3.25}, {"charges": "-1/-2", "above_valence_band_eV": 6.09, "below_conduction_band_eV": 0.59}]}, "structure": {"cell": {"a": 6.927, "c": 10.242}, "sites": [["K", "4f", "1/3", "2/3", 0.0547], ["Zr", "2b", 0, 0, 0], ["Si", "6h", 0.3859, 0.1241, 0.25], ["O", "6h", 0.4841, 0.3949, 0.25], ["O", "12i", 0.0161, 0.7611, 0.6167]], "relaxed_in": "r²SCAN", "starting_structure": "a measured one from the Crystallography Open Database"}, "ground_state": {"method": "r²SCAN", "program": "our DFT code", "energy_above_hull_meV_per_atom": 0, "magnetic_order": "none"}, "notes_on_the_results": {"notes": ["As the Fermi level rises through the gap, the defect's charge goes from +1 to 0, then −1, then −2. (+1/0) lies 1.77 eV above the valence-band top and 4.91 eV below the conduction-band bottom. (0/−1) lies 3.43 eV above the valence-band top and 3.25 eV below the conduction-band bottom. (−1/−2) lies 6.09 eV above the valence-band top and 0.59 eV below the conduction-band bottom.", "Counting from the valence-band top, the study from r²SCAN's energies, in the same gap, has (+1/0) at 2.45 eV; (0/−1) at 3.88 eV; (−1/−2) at 6.15 eV.", "At a charge of +1, it has 6 O at 1.89 Å, where Zr had 6 O at 2.09 Å. At a charge of 0, with one unpaired electron and 94% of the atoms' spin on one V, it has 6 O at 1.91 to 1.96 Å, where Zr had 6 O at 2.09 Å. At a charge of −1, with two unpaired electrons and 99% of the atoms' spin on one V, it has 6 O at 2.03 Å, where Zr had 6 O at 2.09 Å. At a charge of −2, with three unpaired electrons and 99% of the atoms' spin on one V, it has 6 O at 2.14 Å, where Zr had 6 O at 2.09 Å.", "In the study in r²SCAN, the last electron at a charge of −2 is bound hardly more deeply, if at all, than one that traps itself in the perfect crystal, which gains 0.80 eV with its self-interaction avoided. So it may belong or pass to the host, and that charge may not be stable. HSE06 often makes so wide a gap too narrow, by a few tenths of an eV or, in the widest, by over 2 eV, so levels may lie further from one edge or both than is given, and one just inside the true gap may be missed."]}, "run_times": {"this_property": ["Our DFT code, r²SCAN single point (30 atoms, 48 k-points): 14 s on 4 vCPUs (Intel Xeon 6975P-C).", "Our DFT code, HSE06 single point with band energies (30 atoms, 18 k-points, bands at 1 k-point): 97 s on 16 vCPUs (Intel Xeon).", "Our DFT code, r²SCAN single point with band energies (30 atoms, 75 k-points, bands at 4 k-points): 9 s on 16 vCPUs (Intel Xeon).", "Our DFT code, r²SCAN DFPT Γ-point phonons, permittivity and Born charges with their ground state (30 atoms, 48 k-points, further k-points of its own for the field's response): 2.6 min on 16 vCPUs (Intel Xeon).", "pydefect, finite-size charge corrections, 27 runs: 2 to 3 s each on 4 vCPUs, summing to 60 s.", "Its runs, timed or not, include those on the perfect crystal, and the semilocal search for the defect's structures."]}}